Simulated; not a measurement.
{"formula": "Al5Si", "space_group": "P-62m", "property": "plasma frequency and Fermi velocity", "method": {"name": "r²SCAN", "program": "The DFT code and BoltzTraP2 26.3.1", "known_error": "In our tests on 28 metals, its plasma frequencies missed the measured ones by 13% in the median and were mostly too high, most of all in the magnets Fe and FeSn, at 1.7 and 2.6 times the measured."}, "notes": ["BoltzTraP2 interpolated the bands from 1125 irreducible k-points. The sums over the Fermi surface are at 300 K, without spin–orbit coupling. The plasma frequency is Drude's, unscreened. All electrons are taken to have one mean free path λ, which isn't calculated. Correlations that make electrons heavier are left out."], "structure": {"cell": {"a": 4.833, "c": 4.624}, "sites": [["Al", "2c", "1/3", "2/3", 0], ["Al", "3g", 0.3303, 0, 0.5], ["Si", "1a", 0, 0, 0]], "relaxed_in": "r²SCAN", "starting_structure": "a calculated one from the Alexandria database"}, "values": {"plasma_frequency_eV": 11.46, "rms_fermi_velocity_1e5_m_per_s": 14.4, "resistivity_times_mean_free_path_1e-16_ohm_m2": 5.56, "lowest_plasma_frequency_eV": 11.25, "highest_plasma_frequency_eV": 11.87, "resistivity_times_mean_free_path_along_best_axis_1e-16_ohm_m2": 5.08, "resistivity_times_mean_free_path_along_worst_axis_1e-16_ohm_m2": 5.84}, "ground_state": {"method": "r²SCAN", "program": "dft", "energy_above_hull_meV_per_atom": 131, "magnetic_order": "none"}, "notes_on_the_results": {"notes": ["The plasma frequency is 11.25 eV in the ab plane and 11.87 along c, with a root mean square of 11.46. On their own k-mesh, these sums have 0.38 states per eV and atom at the Fermi level.", "The resistivity times λ is 5.84 × 10⁻¹⁶ Ω m² in the ab plane and 5.08 along c, with a harmonic mean of 5.56."]}, "run_times": {"this_property": ["r²SCAN single point with band energies, 5 runs (6 atoms, 576 k-points): from 9 s (bands at 84 k-points) to 16 s (bands at 320 k-points) on 4 vCPUs (AMD EPYC), summing to 64 s.", "r²SCAN single point with band energies, 2 runs (6 atoms, 576 k-points): 7 s (bands at 440 k-points) and 10 s (bands at 1,125 k-points) on 16 vCPUs (AMD EPYC).", "BoltzTraP2, band interpolation and Boltzmann transport, 4 runs (6 atoms): from 11 s (9 bands, 84 irreducible k-points) to 21 s (9 bands, 1,125 irreducible k-points) on 4 vCPUs (AMD EPYC), summing to 62 s.", "Together these used 13 vCPU-minutes."]}}